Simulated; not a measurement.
{"title": "HBr breaking the last Si–O back bond of (*O)SiF₃, on α-cristobalite SiO₂(101) with 4.9 single silanols per nm² (after 2 HF)", "sort": "cleavage of the last back bond", "process": "chemical etching, by neutral molecules or atoms in a vacuum, with no ions, light or solvent", "equation": "(*O)SiF₃ + HBr(g) → *OH + SiBrF₃(g)", "notation": "A star marks an atom that is bound to the rest of the solid, a dot a dangling bond, and (g) one molecule or atom in the gas.", "surface": "α-cristobalite SiO₂(101) with 4.9 single silanols per nm². On the reacting Si atom, F took the place of OH. The surface had already been through (*O)₃SiF + HF(g) → (*O)₂SiF₂ + *OH. Then came (*O)₂SiF₂ + HF(g) → (*O)SiF₃ + *OH. Each earlier step gave the lowest such product that a search found, whatever its barrier.", "molecules": ["HBr, hydrogen bromide"], "series": [{"series": "A molecule breaks one of a surface atom's bonds (the proton's relay: none; the surface: α-cristobalite SiO₂(101) with 4.9 single silanols per nm²; the site: 1; the bond: to *O (a back bond); the atom's end groups: F₃; the atom's bonds to the solid: 1; the earlier steps: 2 × HF)", "what_changes": "the etchant", "here": "HBr"}, {"series": "A molecule breaks one of a surface atom's bonds (the etchant: HBr; the proton's relay: none; the atom's end groups: F₃; the atom's bonds to the solid: 1; the earlier steps: 2 × HF; the kind of bond: one to the solid)", "what_changes": "the surface and its site", "here": "α-cristobalite SiO₂(101) with 4.9 single silanols per nm²; site 1; (*O)SiF₃; bond to *O (a back bond)"}, {"series": "A molecule breaks one of a surface atom's bonds (the etchant: HBr; the proton's relay: none; the surface: α-cristobalite SiO₂(101) with 4.9 single silanols per nm²; the site: 1; the atom's end groups at first: F; the kind of bond: one to the solid; the earlier steps' gas: HF)", "what_changes": "the number of earlier steps on that atom", "here": "2, (*O)SiF₃, bond to *O (a back bond)"}], "method": {"slab": "The slab was cut from the bulk crystal, with two sheets of tetrahedra. Its lowest layers are held at the bulk's places, and their cut bonds are capped with H. Its top was annealed with the learned potential PET-MAD-S 1.6, and r²SCAN+rVV10 then chose among several forms. For this record DFT relaxed all but the 40 held atoms of the slab's 115 (Si₃₂H₁₇O₆₃F₃), in a periodic cell of 12.86 by 12.86 Å at 99° (1.63 nm²) that is 25 Å high. The cell's sides and the held atoms' places were set beforehand, with our DFT code, another plane-wave PAW code.", "dft": "Plane-wave PAW DFT in VASP 6.6.1, with a cutoff of 500 eV, the Γ point alone, Gaussian smearing of 0.01 eV and a dipole correction. Each gas is one molecule in a box, at the same cutoff. The PAW datasets are VASP's Br_GW, F_GW_new, H_GW, O_GW_new and Si, whose projectors are applied in real space on slabs. Structures were converged on r²SCAN+rVV10's own forces, to 0.03 eV/Å unless a doubt says otherwise, by our optimiser, in which a learned potential only chooses the next point. Each energy is then a single point from a fresh start, with its total moment held at a whole number. Where a closed shell on a slab had orbitals that polarise easily, or a narrow gap, a start with opposed moments was tried too, and a triplet if that won, if the gap was narrow or, in r²SCAN+rVV10, if one atom had filled and empty levels close together. A molecule with a small gap was tried at other total moments. Other methods began from r²SCAN+rVV10's moments, and on a slab kept an open shell's total. The lowest state is given, and that search can miss a lower one. The values in HSE06-D3(BJ), rev-vdW-DF2 and RPBE are such single points on r²SCAN+rVV10's structures, and not those methods' own minima or saddles. RPBE has no dispersion term, so can put a state that dispersion binds, as it does a large adsorbed molecule, far too high. Short launches in RPBE start each run, seed its spins, and print the charges of r²SCAN+rVV10's orbitals, which they then hold still. Their energies and forces, of which VASP can warn, aren't used. HSE06's exact exchange is on VASP's coarser grid (PRECFOCK = Fast), which by an estimate puts about 1% of such cases off by 0.02 to 0.05 eV, or over 10% of a small value.", "search": "Paths were searched with the potential PET-MAD (PET-MAD-S 1.6, learned from r²SCAN without spin), with D3(BJ) added. From 1 choice of reacting atoms it relaxed 202 poses with the bonds half made, tried to climb from 20 of them to saddles, and drove the bonds from 16 other starts, and found 21 paths, repeats included. 7 of the lowest paths were then tried in DFT. The record gives one that runs downhill from the gas if there is one, and otherwise the lowest, preferring those without side reactions. Each saddle has a negative curvature in DFT, and was followed down on both sides. A lower path, or another reaction altogether, may exist. Any barrier between the gas and the path's start wasn't searched for in DFT. Beside those counts, a second search from 25 new starts, with another learned potential, offered DFT two further paths. The path that is given came from it. The lowest product was also sought by a second search, from new starts. Adsorbed forms were then sought again, by 113 relaxations on PET-MAD, this time also keeping those in which a proton passes to a base. DFT relaxed 1 of the new forms.", "clusters": "A value “on a cluster” is the slab's in HSE06-D3(BJ), plus the named method's less HSE06-D3(BJ)'s on H8BrF3O2Si3, which is cut from each structure around the reacting atoms, with H on its 6 cut bonds. A gas is its own cluster. Those runs are PySCF's, all-electron and scalar-relativistic (X2C), with density fitting and no counterpoise correction. The functionals are in x2c-TZVPPall with added diffuse functions, and the VV10 and rVV10 terms are evaluated on densities that were converged without them. CCSD(T) is on restricted Hartree–Fock orbitals in x2c-TZVPPall, with a frozen core, and without the empty natural orbitals that MP2 and HSE06 hardly fill. MP2 adds those orbitals and the step to x2c-QZVPPall with diffuse functions, without extrapolating. Whatever the cluster leaves out, such as most of a molecule's binding by dispersion, stays the hybrid's. As a test of the cut, the change from r²SCAN+rVV10 to HSE06-D3(BJ) in the reaction energy differs by 0.05 eV between cluster and slab, or 11% of that value. In six steps of deposition, ωB97M-V's values on a cluster lay a mean 0.07 eV (6%) from its values on the whole slab in our DFT code, mostly binding more, and 0.19 eV (25%) for one adsorption.", "zero_point_terms": "They are harmonic, from the vibrations of 8 atoms at and around the reacting bonds, with all the others held. DFT's are from central differences of 0.03 Å, which soften the turning of an X–H, so that a free H₂'s or HF's reads up to about 200i cm⁻¹. "}, "known_errors": ["Where 17 saddles from the same search were set against experiments, mostly for small molecules on silicon and metals, r²SCAN+rVV10's energy from the gas was off by 0.38 eV on average (70% of their mean size), and too low in 16. Against seven measured activation energies of eliminations from silanes, halodisilanes and germanes in the gas, r²SCAN+rVV10 with zero-point terms was off by 0.18 eV on average (8%), and missed our mark on the changes between like reactions (0.28 eV off, or about 100% of their mean size). On those molecules ωB97M-V (7%) and CCSD(T) (5%) met our marks. The highest step of one atom's removal didn't predict the measured activation energies of eight whole etches of Si and SiO₂, and missed our mark. Three of those, all by halogens or their atoms, had a stage for which no path to a stable product was found, and the other five were off by 0.8 eV on average (about 80%). These checks, and any counts of repeated searches, are from calculations in our DFT code, another code. The quickest 26 of 28 steps that were searched afresh in both codes had the same sort of outcome, though in one a search found only a part of the path. Their r²SCAN+rVV10 barriers and other energies differed by a mean 0.018 eV (under 2%), and by at most 0.05 eV but for two reaction energies (0.13 and 0.28 eV), whose searches probably found different products. The other 2 weren't compared.", "In a random 44 steps with a whole barrier, a harder search from another seed moved that by a mean 0.04 eV (3%), and lowered no highest saddle by over 0.05 eV, but in two it found only a barrier 0.3 or 0.5 eV (5 or 48%) higher. Of eight with a partial or stray path, it lowered one by 1.05 eV (75% of those barriers' mean). Of 11 with no barrier, it gave a saddle in one. ", "Energies are electronic ones, extrapolated to no smearing, with no zero-point, thermal or entropy terms and no spin–orbit coupling. They hold for this slab and coverage, and the slab's size wasn't varied for this case.", "A lower adsorbed form may still lie nearby. ", "A surface that earlier steps prepared may not be in its lowest form. "], "doubts": ["Some of these results are doubtful; see the notes after them."], "reacting_bonds": {"mechanism_searched": "The reacting Si atom gains Br, and the O atom from which it parts gains H.", "site_and_mechanism": "directly", "bonds_to_form": ["Si81–Br116", "O85–H117"], "bonds_to_break": ["Br116–H117", "Si81–O85"]}, "outcome": "Two saddles were found on the path.", "values": [{"quantity": "barrier, for a later part of the step", "definition": "The energy of saddle 1 less that of the path's start. It's the path's largest rise from a minimum to a later saddle.", "eV": {"r²SCAN+rVV10": 1.33, "CCSD(T) on a cluster": 1.36, "HSE06-D3(BJ)": 1.33, "rev-vdW-DF2": 1.3, "RPBE": 1.23, "ωB97M-V on a cluster": 1.28}, "agreement": "The slab's 3 methods with dispersion span 0.03 eV, or 2% of r²SCAN+rVV10's value.", "zero_point_term_to_add_eV": {"r²SCAN+rVV10": 0.02}}, {"quantity": "saddle's energy from the gas, for a later part of the step", "definition": "The energy of saddle 1 less that of the reactants apart. It's negative where the saddle lies below the gas's level.", "eV": {"r²SCAN+rVV10": 0.91, "CCSD(T) on a cluster": 1.17, "HSE06-D3(BJ)": 0.94, "rev-vdW-DF2": 0.92, "RPBE": 1.44, "ωB97M-V on a cluster": 1.03}, "agreement": "The slab's 3 methods with dispersion agree on the sign, and span 0.03 eV, or 3% of r²SCAN+rVV10's value. RPBE, without dispersion, has the same sign as r²SCAN+rVV10.", "zero_point_term_to_add_eV": {"r²SCAN+rVV10": 0.09}}, {"quantity": "reverse barrier, for a part of the step", "definition": "The energy of saddle 1 less that of the path's end. It's the largest such rise on the way back from the path's end.", "eV": {"r²SCAN+rVV10": 0.87, "CCSD(T) on a cluster": 0.99, "HSE06-D3(BJ)": 0.91, "rev-vdW-DF2": 0.9, "RPBE": 1.23, "ωB97M-V on a cluster": 0.93}, "agreement": "The slab's 3 methods with dispersion span 0.04 eV, or 5% of r²SCAN+rVV10's value.", "zero_point_term_to_add_eV": {"r²SCAN+rVV10": -0.04}}, {"quantity": "largest rise", "definition": "Each method's own largest rise from one state to a later one, between the reactants and the products, among the states that it calculated. In r²SCAN+rVV10 it's from the path's start to saddle 1.", "eV": {"r²SCAN+rVV10": 1.33, "CCSD(T) on a cluster": 1.36, "HSE06-D3(BJ)": 1.33, "rev-vdW-DF2": 1.3, "RPBE": 1.44, "ωB97M-V on a cluster": 1.28}, "agreement": "The slab's 3 methods with dispersion span 0.03 eV, or 2% of r²SCAN+rVV10's value.", "zero_point_term_to_add_eV": {"r²SCAN+rVV10": 0.02}}, {"quantity": "adsorption energy"}, {"quantity": "reaction energy", "definition": "The energy of the products apart less that of the reactants apart. It's negative where the step releases energy. The surface after was relaxed from this path's end, and may not be in its lowest form.", "eV": {"r²SCAN+rVV10": 0.46, "CCSD(T) on a cluster": 0.58, "HSE06-D3(BJ)": 0.45, "rev-vdW-DF2": 0.37, "RPBE": 0.03, "ωB97M-V on a cluster": 0.52}, "agreement": "The slab's 3 methods with dispersion agree on the sign, and span 0.09 eV, or 20% of r²SCAN+rVV10's value.", "zero_point_term_to_add_eV": {"r²SCAN+rVV10": 0.12}}, {"quantity": "reaction energy before anything leaves", "definition": "The energy of the path's end less that of the reactants apart.", "eV": {"r²SCAN+rVV10": 0.04, "CCSD(T) on a cluster": 0.17, "HSE06-D3(BJ)": 0.03, "rev-vdW-DF2": 0.02, "RPBE": 0.2, "ωB97M-V on a cluster": 0.1}, "agreement": "The slab's 3 methods with dispersion agree on the sign, and span 0.02 eV. RPBE, without dispersion, has the same sign as r²SCAN+rVV10.", "zero_point_term_to_add_eV": {"r²SCAN+rVV10": 0.13}}, {"quantity": "desorption energy of what leaves", "definition": "The energy of the products apart less that of the path's end. It includes the surface's relaxation afterwards, and no barrier to it was searched for.", "eV": {"r²SCAN+rVV10": 0.42, "CCSD(T) on a cluster": 0.41, "HSE06-D3(BJ)": 0.42, "rev-vdW-DF2": 0.34, "RPBE": -0.17, "ωB97M-V on a cluster": 0.43}, "agreement": "The slab's 3 methods with dispersion agree on the sign, and span 0.08 eV, or 19% of r²SCAN+rVV10's value. RPBE, without dispersion, has the opposite sign to r²SCAN+rVV10.", "zero_point_term_to_add_eV": {"r²SCAN+rVV10": -0.02}}], "rate_constants": {"about": "log₁₀ of rates in s⁻¹ over one saddle at one site, by harmonic transition-state theory. Each takes its method's energies, and r²SCAN+rVV10's quantum vibrations of the atoms that the zero-point terms cover, with those under 50 cm⁻¹ raised to that. The spread is that of the methods with dispersion. It isn't the whole error, since tunnelling, other paths, anharmonic motion and the other atoms' entropy are left out. None is given where a barrier is too low for the theory, or from a molecule that the method binds by under 3kT. They haven't been checked against measurements, and aren't rates of growth or etching.", "tables": [{"of": "From the gas over saddle 1. It's for a free site and an ideal gas at 1 Torr, and holds while adsorbed molecules mostly desorb again. None is given where they would mostly fill the site. That saddle is only a later part's, and an earlier one may lie higher.", "rates": [{"celsius": 25, "log10_per_second": {"r²SCAN+rVV10": -15.0, "CCSD(T) on a cluster": -19.2, "HSE06-D3(BJ)": -15.4, "rev-vdW-DF2": -15.0, "RPBE": -23.8, "ωB97M-V on a cluster": -16.9}, "spread_in_decades": 4.2}, {"celsius": 250, "log10_per_second": {"r²SCAN+rVV10": -7.8, "CCSD(T) on a cluster": -10.2, "HSE06-D3(BJ)": -8.0, "rev-vdW-DF2": -7.8, "RPBE": -12.8, "ωB97M-V on a cluster": -8.9}, "spread_in_decades": 2.4}, {"celsius": 600, "log10_per_second": {"r²SCAN+rVV10": -3.9, "CCSD(T) on a cluster": -5.3, "HSE06-D3(BJ)": -4.0, "rev-vdW-DF2": -3.9, "RPBE": -6.9, "ωB97M-V on a cluster": -4.5}, "spread_in_decades": 1.4}]}, {"of": "From the path's start over saddle 1. That saddle is only a later part's, and an earlier one may lie higher.", "rates": [{"celsius": 25, "log10_per_second": {"r²SCAN+rVV10": -10.1, "CCSD(T) on a cluster": -10.5, "HSE06-D3(BJ)": -10.1, "rev-vdW-DF2": -9.5, "RPBE": null, "ωB97M-V on a cluster": -9.3}, "spread_in_decades": 1.2}, {"celsius": 250, "log10_per_second": {"r²SCAN+rVV10": -0.2, "CCSD(T) on a cluster": null, "HSE06-D3(BJ)": -0.1, "rev-vdW-DF2": 0.2, "RPBE": null, "ωB97M-V on a cluster": 0.3}}, {"celsius": 600, "log10_per_second": {"r²SCAN+rVV10": 5.2, "CCSD(T) on a cluster": null, "HSE06-D3(BJ)": 5.2, "rev-vdW-DF2": 5.4, "RPBE": null, "ωB97M-V on a cluster": null}}]}, {"of": "Backwards from the path's end over saddle 1. The molecule can desorb instead, so this doesn't rank gases by how readily they react. That saddle is only a later part's, and an earlier one may lie higher.", "rates": [{"celsius": 25, "log10_per_second": {"r²SCAN+rVV10": -1.9, "CCSD(T) on a cluster": -4.0, "HSE06-D3(BJ)": -2.5, "rev-vdW-DF2": -2.3, "RPBE": null, "ωB97M-V on a cluster": -2.9}, "spread_in_decades": 2.1}, {"celsius": 250, "log10_per_second": {"r²SCAN+rVV10": 4.1, "CCSD(T) on a cluster": 2.9, "HSE06-D3(BJ)": 3.7, "rev-vdW-DF2": 3.8, "RPBE": null, "ωB97M-V on a cluster": 3.5}, "spread_in_decades": 1.2}, {"celsius": 600, "log10_per_second": {"r²SCAN+rVV10": 7.2, "CCSD(T) on a cluster": 6.5, "HSE06-D3(BJ)": 7.0, "rev-vdW-DF2": 7.1, "RPBE": null, "ωB97M-V on a cluster": 6.9}, "spread_in_decades": 0.7}]}]}, "notes": ["A separate search over sites and conformers found no product of this equation alone that lies more than 0.05 eV below this path's."], "states": {"about": "All of these are r²SCAN+rVV10's, unless a key names another method. An atom's number is its place in the cell, and a bonded neighbour is any atom within about 1.3 times the sum of the covalent radii, which at a saddle can be a mere contact. Energies count from the surface before the step, with any arriving gas far away. An imaginary wavenumber is from DFT's curvature along a direction that the optimiser's model gave, so its size is roughly a lower limit. Stiff vibrations are the harmonic ones above 1300 cm⁻¹, of the atoms around the reacting bonds alone. A slab's gap and edges are those of the whole thin slab at its k-points, surface states and underside included, so they aren't the material's own. Where a molecule has no bound empty level, its LUMO is a state of its box. The dipole is the whole cell's, and is positive where its positive end is on top. Bader's charges are from VASP's smooth valence density, in basins that critic2 found, and in tests lay up to 0.23 e from those of our DFT code (about 6% of Si's, and 10% of H's). ", "in_order": [{"state": "the surface before the step", "is": "a minimum", "lengths_Å": {"Si81–O85": 1.59}, "bonded_neighbours_Å": {"Si81": "F111 1.57, F114 1.57, F112 1.57, O85 1.59", "O85": "Si81 1.59, Si61 1.62"}, "bader_charges_e": {"Si81": 3.28, "O85": -1.62}, "gap_eV": {"r²SCAN+rVV10": 6.63, "HSE06-D3(BJ)": 7.73}, "band_edges_from_the_vacuum_eV": {"r²SCAN+rVV10": {"highest_filled": -8.26, "lowest_empty": -1.62}, "HSE06-D3(BJ)": {"highest_filled": -9.2, "lowest_empty": -1.47}}, "dipole_e_Å": -0.17, "angles_deg": {"Si81–O85–Si61": 147}}, {"state": "the arriving gas", "is": "a molecule of HBr", "lengths_Å": {"Br116–H117": 1.42}, "stiff_vibrations_per_cm": [2650], "bonded_neighbours_Å": {"Br116": "H117 1.42", "H117": "Br116 1.42"}, "bader_charges_e": {"Br116": -0.13, "H117": 0.13}, "homo_lumo_gap_eV": {"r²SCAN+rVV10": 6.77, "HSE06-D3(BJ)": 7.31}}, {"state": "the path's start", "is": "a minimum", "energy_eV": -0.42, "lengths_Å": {"Si81–Br116": 3.81, "O85–H117": 3.14, "Br116–H117": 1.76, "Si81–O85": 1.61}, "bonded_neighbours_Å": {"Si81": "F112 1.56, F111 1.57, F114 1.57, O85 1.61", "O85": "Si81 1.61, Si61 1.62", "Br116": "H117 1.76", "H117": "O78 1.15, Br116 1.76"}, "bader_charges_e": {"Si81": 3.28, "O85": -1.62, "Br116": -0.59, "H117": 0.55, "sum over the atoms from the gas": -0.04}, "gap_eV": {"r²SCAN+rVV10": 5.33, "HSE06-D3(BJ)": 6.12}, "dipole_e_Å": -0.75, "other_bonds_since_the_reactants": "O78–H117 formed"}, {"state": "saddle 1", "is": "a saddle", "energy_eV": 0.91, "lengths_Å": {"Si81–Br116": 2.76, "O85–H117": 1.05, "Br116–H117": 2.03, "Si81–O85": 1.75}, "angles_deg": {"H117–Br116–Si81": 51, "O85–Si81–Br116": 75, "Br116–H117–O85": 133, "Si81–O85–H117": 99}, "stiff_vibrations_per_cm": [2423], "bonded_neighbours_Å": {"Si81": "F111 1.57, F112 1.57, F114 1.58, O85 1.75, Br116 2.76", "O85": "H117 1.05, Si61 1.73, Si81 1.75", "Br116": "Si81 2.76", "H117": "O85 1.05"}, "bader_charges_e": {"Si81": 3.23, "O85": -1.55, "Br116": -0.65, "H117": 0.65}, "gap_eV": {"r²SCAN+rVV10": 5.3, "HSE06-D3(BJ)": 6.05}, "dipole_e_Å": -0.46}, {"state": "intermediate 1", "is": "a minimum", "energy_eV": 0.77, "lengths_Å": {"Si81–Br116": 2.44, "O85–H117": 1.02, "Br116–H117": 2.77, "Si81–O85": 1.81}}, {"state": "saddle 2", "is": "a saddle", "energy_eV": 0.79, "lengths_Å": {"Si81–Br116": 2.41, "O85–H117": 1.01, "Br116–H117": 2.69, "Si81–O85": 1.86}, "angles_deg": {"H117–Br116–Si81": 56, "O85–Si81–Br116": 84, "Br116–H117–O85": 92, "Si81–O85–H117": 110}, "stiff_vibrations_per_cm": [1319, 2989], "bonded_neighbours_Å": {"Si81": "F111 1.58, F112 1.59, F114 1.61, O85 1.86, Br116 2.41", "O85": "H117 1.01, Si61 1.70, Si81 1.86", "Br116": "Si81 2.41", "H117": "O85 1.01"}, "bader_charges_e": {"Si81": 3.18, "O85": -1.56, "Br116": -0.68, "H117": 0.72}, "gap_eV": {"r²SCAN+rVV10": 5.3, "HSE06-D3(BJ)": 6.12}, "dipole_e_Å": -0.57}, {"state": "the path's end", "is": "a minimum", "energy_eV": 0.04, "lengths_Å": {"Si81–Br116": 2.16, "O85–H117": 0.97, "Br116–H117": 3.51, "Si81–O85": 3.04}, "stiff_vibrations_per_cm": [3611], "bonded_neighbours_Å": {"Si81": "F114 1.56, F112 1.57, F111 1.57, Br116 2.16", "O85": "H117 0.97, Si61 1.61", "Br116": "Si81 2.16", "H117": "O85 0.97"}, "bader_charges_e": {"Si81": 3.15, "O85": -1.49, "Br116": -0.67, "H117": 0.69}, "gap_eV": {"r²SCAN+rVV10": 6.52, "HSE06-D3(BJ)": 7.33}, "dipole_e_Å": -0.08}, {"state": "the surface after the step", "is": "a minimum", "lengths_Å": {"O85–H117": 0.97}, "stiff_vibrations_per_cm": [3671], "bonded_neighbours_Å": {"O85": "H117 0.97, Si61 1.61", "H117": "O85 0.97"}, "bader_charges_e": {"O85": -1.49, "H117": 0.69}, "gap_eV": {"r²SCAN+rVV10": 6.63, "HSE06-D3(BJ)": 7.7}, "band_edges_from_the_vacuum_eV": {"r²SCAN+rVV10": {"highest_filled": -8.15, "lowest_empty": -1.52}, "HSE06-D3(BJ)": {"highest_filled": -9.09, "lowest_empty": -1.39}}, "dipole_e_Å": -0.06}, {"state": "the leaving gas", "is": "a molecule of SiBrF₃", "lengths_Å": {"Si81–Br116": 2.16}, "bonded_neighbours_Å": {"Si81": "F112 1.57, F114 1.57, F111 1.57, Br116 2.16", "Br116": "Si81 2.16"}, "bader_charges_e": {"Si81": 3.16, "Br116": -0.68}, "homo_lumo_gap_eV": {"r²SCAN+rVV10": 7.65, "HSE06-D3(BJ)": 8.15}}]}, "structures": {"about": "Positions in Å of the reacting groups and the atoms that hold them, with the vacuum along +z. The minima and saddles are r²SCAN+rVV10's. The slab is periodic in its plane, so two bonded atoms may be printed a cell apart.", "the path's start": "Si61 7.53 14.16 11.82; O78 3.76 13.03 12.40; Si81 6.87 12.65 14.35; O85 6.64 13.43 12.97; F111 5.87 11.45 14.43; F112 6.66 13.61 15.56; F114 8.33 12.08 14.45; Br116 3.21 13.15 15.26; H117 3.57 13.11 13.53", "saddle 1": "Si61 7.53 14.21 11.79; O78 3.68 13.16 12.47; Si81 6.98 13.10 14.67; O85 6.53 13.59 13.05; F111 5.91 12.17 15.33; F112 7.83 14.11 15.51; F114 8.09 12.06 14.25; Br116 5.04 15.03 15.01; H117 5.69 14.18 13.29", "saddle 2": "Si61 7.46 14.18 11.79; O78 3.80 13.10 12.43; Si81 6.58 13.20 14.74; O85 6.35 13.58 12.93; F111 5.51 12.08 15.06; F112 7.41 13.87 15.92; F114 7.80 12.28 14.26; Br116 4.98 14.98 15.07; H117 5.37 13.72 12.72", "the path's end": "Si61 7.37 14.24 11.85; O78 3.59 13.20 12.50; Si81 6.30 11.90 15.38; O85 6.30 13.70 12.93; F111 5.21 11.45 14.35; F112 6.32 10.80 16.50; F114 7.73 11.92 14.74; Br116 5.79 13.81 16.27; H117 5.36 13.90 12.79"}, "notes_on_the_results": {"doubts": ["At the path's start Br116–H117 parted already. No saddle was located for that, and one may lie higher."]}, "run_times": ["search for the lowest product with the learned potential PET-MAD and D3(BJ), 3 runs (113 to 117 atoms): 451 to 752 s each on 16 vCPUs (AMD EPYC).", "relaxations with the learned potential PET-MAD and D3(BJ) (115 atoms): 637 s on 8 vCPUs (AMD EPYC).", "search for the step's paths with the learned potential PET-MAD and D3(BJ) (117 atoms): 6,745 s on 16 vCPUs (AMD EPYC).", "starts for a second search with the learned potential PET-MAD and D3(BJ) (117 atoms): 452 s on 8 vCPUs (AMD EPYC).", "searches for saddles and their ends with a learned potential, and not DFT (117 atoms): 119 s on one shared H100.", "single points on a second search's paths with the learned potential PET-MAD and D3(BJ) (117 atoms): 239 s on 4 vCPUs (AMD EPYC).", "first guesses at the step's saddles with the learned potential PET-MAD and D3(BJ) (117 atoms): 511 s on 16 vCPUs (AMD EPYC).", "relaxations with a learned potential, and not DFT (112 atoms): 36 s on one shared H100.", "checks of the proposed structures with the learned potential PET-MAD and D3(BJ) (117 atoms): 42 s on 8 vCPUs (AMD EPYC).", "search for adsorbed complexes with the learned potential PET-MAD and D3(BJ) (117 atoms): 881 s on 16 vCPUs (AMD EPYC).", "single points of a molecule or a capped cluster in HSE06-D3(BJ), ωB97M-V, r²SCAN+rVV10, in a triple-zeta basis, in PySCF, 8 runs (2 to 17 atoms): 10 to 161 s each on 8 vCPUs (AMD EPYC).", "CCSD(T) of a molecule or a capped cluster in a triple-zeta basis, with MP2 in a quadruple-zeta one, in PySCF, 5 runs (15 to 17 atoms): 318 to 1,858 s each on 16 vCPUs (AMD EPYC, Intel Xeon).", "CCSD(T) of a molecule or a capped cluster in a triple-zeta basis, with MP2 in a quadruple-zeta one, in PySCF, 3 runs (2 to 12 atoms): 9 to 69 s each on 8 vCPUs (AMD EPYC)."]}